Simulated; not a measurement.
{"material": "rock-salt MgO with 1 Be for Mg in 16 formula units, as a (111) film at −1% biaxial strain", "wanted": "its permittivity, soft modes and gap, as a capacitor's dielectric", "series": ["rock-salt MgO with 1 Be for Mg in 16 formula units, as a (hkl) film at −1% biaxial strain: the film's plane changes", "rock-salt MgO with 1 Be for Mg in 16 formula units, as a (111) film under biaxial strain: the strain changes", "rock-salt MgO with n times 1 Be for Mg, with its cations in a quasi-random order, as a (111) film at −1% biaxial strain: the share changes"], "method": "Plane-wave PAW DFT in VASP 6.6.1 (a patched build, r10), at 0 K and without spin, in a neutral periodic cell, Mg₁₅BeO₁₆. It has a cutoff of 600 eV, mostly the GW potentials, a correction for Pulay stress, and 16 k-points, moved a quarter of a step off Γ. The learned potential PET-MAD searched for distortions from 33 shaken starts, and PBEsol relaxed its lowest 2 minima and went on from the lowest. Each functional relaxed the atoms and the lattice itself, and went on downhill wherever a vibration at Γ was unstable, alone or with a strain, whose stiffness was taken from the learned potential. So only distortions with this cell's period were tried. The film is a bulk cell with no surfaces, which can stretch and shear out of its plane. Its strain is counted from the stress-free cell's lattice in the same functional, with the shear that its dopants' order gives it, and is positive in tension. Force constants are by central differences: along all 93 directions in PBEsol, and along the soft and polar ones (9 in r²SCAN+rVV10 and 6 in the LDA) in the others, with PBEsol's between the rest. Optical permittivities and Born charges are by perturbation theory, which VASP doesn't have for meta-GGAs. So each permittivity that is labelled r²SCAN+rVV10 has that functional's structure and forces, but PBEsol's optical part and Born charges on that structure. For fields of 1 MV/cm, the atoms are relaxed at fixed strain under the field's forces on their zero-field Born charges, with the symmetry that the field leaves. Gaps are on a finer mesh through Γ. A hybrid's is for the r²SCAN+rVV10 structure, as PBEsol's gap there plus the hybrid's change from it on a coarse mesh. The dielectric-dependent hybrid is PBE0 with its share of exact exchange set to 1 over PBEsol's mean optical permittivity there.", "definitions": "Permittivities are relative and at fixed strain, for one domain with classical ions at 0 K, and have no part from moving walls, hopping defects or carriers. a, b and c are the conventional axes of the ideal rock-salt structure, as this cell deforms them. Where it shears them, values along a, b and c are along the three perpendicular directions that lie nearest to them. A mean is a third of the trace. A numerical range is for every force constant being 0.1 eV/Å² stiffer or softer, and a permittivity is given as over a value where a direction that carries a dipole is too flat to resolve. The permittivity between two fields is the change in electric displacement over the change in field, each applied to the relaxed cell. An axis's soft mode is the lowest transverse vibration that gives at least a tenth of the ions' permittivity along it, or else the one that gives most. Where several give about a tenth, a slight change in the forces can change which that is. Even with no strain, a film's plane can split equal vibrations, and so their share. A negative frequency is an imaginary one. A polar distortion is one that allows a polarisation which the ions on their ideal sites wouldn't, and may be only a dopant's off-centring. Shifts are from the nearest ideal sites, less the anions' mean shift. Their polarisation has no part from the electrons, and includes that of the atoms that move around a dopant or vacancy, which isn't ferroelectricity. Space groups hold within 0.012 Å, and coordinations are Hoppe's effective ones. A cell's framework is the bonds of the cations on Mg's sites, up to 1.3 times each one's mean length. The cell counts as its phase while it keeps most of the ideal framework's bonds, gains few others, and keeps roughly its shape, so it may be tilted, distorted, or rebuilt around a dopant.", "known_errors": ["Against measurements, where the first method is judged by marks that were set beforehand. In these checks alone, a cell with any polar distortion counts as having a 1/ε of 0, since none of the measured crystals is ferroelectric.", "1/ε of rock-salt oxides at room temperature, in r²SCAN+rVV10, PBEsol and the LDA: 4 values are off by a mean 20%, 32% and 29%, or with signs −18%, −32% and −27% (mark 20%). That passes.", "1/ε between undoped oxides or their axes, in r²SCAN+rVV10, PBEsol and the LDA: 20 changes are off by 23%, 24% and 26% of their mean size (mark 50%); the sign is right in 20, 20 and 20 of 20 (mark 80%). That passes. Scored again afterwards, with each polar cell's own permittivity: 20 changes are off by 24%, 26% and 26% of their mean size; the sign is right in 20, 19 and 20 of 20.", "1/ε with doping or alloying, in rutile, perovskites and MgO, where Al in rutile has only a sign, in r²SCAN+rVV10, PBEsol and the LDA: 7 changes are off by 132%, 122% and 136% of their mean size (mark 50%); the sign is right in 8, 5 and 7 of 10 (mark 80%). That misses. Scored again afterwards, with each polar cell's own permittivity: 7 changes are off by 62%, 72% and 63% of their mean size; the sign is right in 8, 6 and 7 of 10.", "Anatase's soft mode under strain, with no measurement on strained rutile, in r²SCAN+rVV10, PBEsol and the LDA: 3 changes are off by 113%, 121% and 62% of their mean size (mark 50%); the sign is right in 3, 3 and 3 of 3 (mark 100%). That misses.", "The permittivity in a field has no check against measurements for such oxides.", "Undoped oxides' soft modes at room temperature, in r²SCAN+rVV10, PBEsol and the LDA: 11 values are off by a mean 17%, 27% and 15%, or with signs −14%, −27% and −9% (mark 15%). That misses.", "Lattice constants from rutile to RuO₂, IrO₂ and SnO₂, in r²SCAN+rVV10, PBEsol and the LDA: 6 changes are off by 10%, 17% and 16% of their mean size (mark 20%); the sign is right in 6, 6 and 6 of 6 (mark 100%). That passes.", "Undoped oxides' lattice constants at room temperature, in r²SCAN+rVV10, PBEsol and the LDA: 12 values are off by a mean 0.2%, 0.3% and 1.2%, or with signs −0.2%, −0.3% and −1.2% (mark 0.5%). That passes.", "Undoped oxides' optical permittivity, which for the first method is PBEsol's on its structure, in r²SCAN+rVV10, PBEsol and the LDA: 7 values are off by a mean 15%, 16% and 15%, or with signs 15%, 16% and 15% (mark 10%). That misses.", "Undoped oxides' gaps, mostly optical ones, in HSE06, the dielectric-dependent hybrid, r²SCAN+rVV10, PBEsol and the LDA: 18 values are off by a mean 8%, 6%, 29%, 42% and 40%, or with signs −2.6%, 3.0%, −29%, −42% and −40% (mark 10%); 11 changes are off by 38%, 20%, 38%, 48% and 43% of their mean size (mark 50%); the sign is right in 10, 11, 10, 9 and 10 of 11 (mark 80%). That passes.", "Measured films of about Mg₁₃Be₃O₁₆ have a permittivity of 18 (Lee and others), nearly twice MgO's, which this method misses: r²SCAN+rVV10 gives about 9.6, against MgO's 9.5.", "A finer k-mesh moved a soft mode's force constant by up to 0.1 eV/Å² in rutile, anatase and SrTiO₃, which is about 3% of a permittivity of 100, and 30% of one of 1,000. Equivalent axes can differ by as much. Four cases were repeated whole on finer meshes, which moved their gaps by under 1%.", "In the first 63 repeats in Quantum ESPRESSO, with other potentials, PBEsol's 1/ε differed by a median 3%. Soft crystals differed more: KTaO₃'s permittivity was about 330 here and 2,500 there, and BaO's 109 and 75.", "A doped cell is one arrangement, and not an average over them. So the arrangement, and the cell's shape, can decide the sign of a change, and of a trend with the share.", "The learned potential slightly favours polar forms. Of the first 135 cells that were searched again from another seed, two ended lower, by 1 and 4 meV per formula unit. "], "static_permittivity_normal_to_the_film": {"r²SCAN+rVV10": 10.1, "PBEsol": 10.8, "LDA": 10.4}, "static_permittivity_along_a_b_c": {"r²SCAN+rVV10": [9.48, 9.75, 9.48], "PBEsol": [10.1, 10.4, 10.1], "LDA": [9.68, 9.9, 9.68]}, "mean_static_permittivity": {"r²SCAN+rVV10": 9.57, "PBEsol": 10.2, "LDA": 9.76}, "principal_static_permittivities": {"r²SCAN+rVV10": [9.22, 9.4, 10.1], "PBEsol": [9.82, 10.0, 10.8], "LDA": [9.36, 9.51, 10.4]}, "optical_permittivity_along_a_b_c": {"PBEsol on the r²SCAN+rVV10 structure": [3.16, 3.17, 3.16], "PBEsol": [3.18, 3.19, 3.18], "LDA": [3.12, 3.13, 3.12]}, "normal to the film": {"static_permittivity's_numerical_range": {"r²SCAN+rVV10": [9.97, 10.1], "PBEsol": [10.7, 10.9], "LDA": [10.3, 10.5]}, "permittivity_between_fields_of_±1_MV_per_cm": {"r²SCAN+rVV10": 10.1, "PBEsol": 10.8, "LDA": 10.4}, "polarisation_gained_in_each_field_uC_per_cm2": {"r²SCAN+rVV10": [0.8, 0.8], "PBEsol": [0.87, 0.87], "LDA": [0.83, 0.83]}, "energy_stored_in_each_field_J_per_cm3": {"r²SCAN+rVV10": [0.4, 0.4], "PBEsol": [0.43, 0.44], "LDA": [0.42, 0.41]}}, "soft_mode_along_a_b_c_per_cm": {"r²SCAN+rVV10": [402, 376, 402], "PBEsol": [383, 357, 383], "LDA": [402, 376, 402]}, "its_share_of_the_ions'_permittivity": {"r²SCAN+rVV10": [0.1, 0.12, 0.1], "PBEsol": [0.11, 0.12, 0.11], "LDA": [0.13, 0.12, 0.13]}, "the_cell's_lowest_and_highest_optical_vibration_per_cm": {"PBEsol": [197, 687]}, "gap_eV": {"r²SCAN+rVV10": 5.68, "PBEsol": 4.62, "LDA": 5.03, "HSE06": 6.61, "dielectric-dependent hybrid": 8.04}, "dielectric-dependent_hybrid's_share_of_exact_exchange": 0.316, "space_group": {"r²SCAN+rVV10": "Cm, with a polar distortion", "PBEsol": "Cm, with a polar distortion", "LDA": "Cm, with a polar distortion"}, "a_b_c_A": {"r²SCAN+rVV10": [4.153, 4.166, 4.153], "PBEsol": [4.174, 4.187, 4.174], "LDA": [4.125, 4.135, 4.125]}, "angles_deg": {"r²SCAN+rVV10": [89.5, 89.2, 89.5], "PBEsol": [89.5, 89.3, 89.5], "LDA": [89.5, 89.3, 89.5]}, "volume_per_formula_unit_A3": {"r²SCAN+rVV10": 17.96, "PBEsol": 18.24, "LDA": 17.59}, "mean_polar_shift_of_Mg_along_a_b_c_A": {"r²SCAN+rVV10": [0.016, 0.017, 0.016], "PBEsol": [0.016, 0.017, 0.016], "LDA": [0.015, 0.015, 0.015]}, "polarisation_of_the_ions'_shifts_by_formal_charges_uC_per_cm2": {"r²SCAN+rVV10": 10.9, "PBEsol": 10.6, "LDA": 10.1}, "as_a_film": {"normal_along_a_b_c": [0.58, 0.58, 0.58], "mean_stress_in_the_plane_GPa": {"r²SCAN+rVV10": -3.2, "PBEsol": -3.0, "LDA": -3.4}, "energy_over_the_stress-free_cell_meV_per_formula_unit": {"r²SCAN+rVV10": 2.9, "PBEsol": 2.8, "LDA": 3.1}}, "what_explains_them_in_r²SCAN+rVV10": {"by_element": {"Mg": {"mean_bond_A": 2.078, "shortest_bond_A": 2.027, "coordination": 5.9, "largest_shift_A": 0.08, "mean_PBEsol_born_charge_along_a_b_c_e": [1.96, 1.96, 1.96]}, "Be": {"mean_bond_A": 1.672, "shortest_bond_A": 1.671, "coordination": 3.0, "largest_shift_A": 0.56, "mean_PBEsol_born_charge_along_a_b_c_e": [2.05, 2.04, 2.05]}, "O": {"largest_shift_A": 0.14, "mean_PBEsol_born_charge_along_a_b_c_e": [-1.96, -1.96, -1.96]}}, "framework's_bonds": {"ideal": 96, "lost": 3, "new": 0}, "valence_edge": {"over_the_mean_potential_at_the_oxygen_cores_eV": 121.48, "elements'_shares": {"O": 0.98}}, "conduction_edge": {"over_the_mean_potential_at_the_oxygen_cores_eV": 127.16, "elements'_shares": {"O": 0.5, "Mg": 0.43, "Be": 0.07}}}, "changes": {"from": "rock-salt MgO with 1 Be for Mg in 16 formula units, as a (111) film at 0% biaxial strain", "1000 over the static permittivity normal to the film": {"r²SCAN+rVV10": -3.9, "PBEsol": -4.4, "LDA": -6.0, "methods_agree_on_the_sign": "yes"}, "1000 over the mean static permittivity": {"r²SCAN+rVV10": 2.5, "PBEsol": 2.4, "LDA": 2.1, "methods_agree_on_the_sign": "yes"}, "the permittivity between fields of ±1 MV/cm normal to the film": {"r²SCAN+rVV10": 0.43, "PBEsol": 0.5, "LDA": 0.63, "methods_agree_on_the_sign": "yes"}, "the gap, in eV": {"r²SCAN+rVV10": 0.09, "PBEsol": 0.09, "LDA": 0.1, "HSE06": 0.09, "dielectric-dependent hybrid": 0.11, "methods_agree_on_the_sign": "yes"}}, "r²SCAN+rVV10_structure": {"cell_A": [[4.191, 4.215, 4.191], [4.137, 4.166, -4.113], [-4.168, 4.116, -4.168]], "fractional_positions": {"Mg": "0.2424 0.0057 0.7492; 0.0041 0.2500 0.2451; 0.0043 0.0050 0.0001; 0.9983 0.7449 0.7558; 0.9981 0.4943 0.5049; 0.5025 0.2500 0.7452; 0.2424 0.5007 0.2442; 0.2495 0.7489 0.5010; 0.4931 0.9993 0.4949; 0.7575 0.9952 0.2549; 0.7485 0.2500 0.4992; 0.7593 0.4950 0.7552; 0.4932 0.7551 0.2507; 0.5026 0.5048 0.0001; 0.7485 0.7511 0.0000", "Be": "0.3233 0.2500 0.0003", "O": "0.9976 0.9967 0.5015; 0.9920 0.2500 0.7425; 0.9926 0.5069 0.0001; 0.4854 0.0201 0.0001; 0.2495 0.9931 0.2570; 0.4959 0.4984 0.4983; 0.9976 0.7484 0.2532; 0.2555 0.4799 0.7703; 0.2490 0.2500 0.5000; 0.4853 0.2500 0.2296; 0.7443 0.0016 0.7467; 0.4961 0.7516 0.7516; 0.2491 0.7501 0.0000; 0.7443 0.5033 0.2482; 0.7491 0.2500 0.0000; 0.7492 0.7499 0.5001"}}, "run_times": ["a search with the learned potential PET-MAD, 2 runs (32 atoms): 52 to 81 s each on 16 vCPUs (AMD EPYC, Intel Xeon).", "PBEsol relaxation in VASP, 5 runs (32 atoms): 48 to 150 s each on 32 vCPUs (AMD EPYC, Intel Xeon).", "PBEsol forces on displaced atoms in VASP, 11 runs (32 atoms): 249 to 827 s each on 32 vCPUs (AMD EPYC, Intel Xeon).", "r²SCAN+rVV10 relaxation in VASP, 2 runs (32 atoms): 354 to 587 s each on 32 vCPUs (AMD EPYC).", "PBEsol permittivity and Born charges by perturbation theory in VASP, 3 runs (32 atoms): 313 to 457 s each on 32 vCPUs (AMD EPYC).", "r²SCAN+rVV10 forces on displaced atoms in VASP, 11 runs (32 atoms): 332 to 659 s each on 32 vCPUs (AMD EPYC, Intel Xeon).", "r²SCAN+rVV10 relaxation under constant forces in VASP, 2 runs (32 atoms): 408 to 556 s each on 32 vCPUs (AMD EPYC).", "r²SCAN+rVV10 levels on a fine mesh in VASP (32 atoms): 183 s on 32 vCPUs (AMD EPYC).", "PBEsol relaxation under constant forces in VASP, 2 runs (32 atoms): 48 to 117 s each on 32 vCPUs (AMD EPYC, Intel Xeon).", "PBEsol levels on a fine mesh in VASP, 3 runs (32 atoms): 67 to 110 s each on 32 vCPUs (AMD EPYC, Intel Xeon).", "LDA relaxation in VASP, 2 runs (32 atoms): 99 to 114 s each on 32 vCPUs (AMD EPYC, Intel Xeon).", "LDA forces on displaced atoms in VASP, 3 runs (32 atoms): 81 to 278 s each on 32 vCPUs (AMD EPYC, Intel Xeon).", "LDA permittivity and Born charges by perturbation theory in VASP (32 atoms): 293 s on 32 vCPUs (AMD EPYC).", "LDA relaxation under constant forces in VASP, 2 runs (32 atoms): 90 to 97 s each on 32 vCPUs (AMD EPYC).", "LDA levels on a fine mesh in VASP (32 atoms): 64 s on 32 vCPUs (Intel Xeon).", "HSE06 single point in VASP, 2 runs (32 atoms): 490 to 1,023 s each on 32 vCPUs (AMD EPYC).", "dielectric-dependent hybrid single point in VASP (32 atoms): 564 s on 32 vCPUs (AMD EPYC)."]}